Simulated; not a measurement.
{"formula": "Cd4TeSe3", "space_group": "P-43m", "property": "point defect", "of": {"defect": "Cd vacancy"}, "method": {"name": "HSE06 supercell at one k-point, with the atoms relaxed from where r²SCAN+rVV10 left them after a search in PBEsol, and corrected for its size", "program": "VASP 6.6.1, with our DFT code for the band gap and the permittivities, and pydefect 0.10.1 for the correction", "known_error": "This sort of defect wasn't checked systematically, but donors' levels deeper than 0.1 eV were 0.3 eV from measured ones on average, and anion vacancies' 0.5 eV; it binds localised holes less deeply than our study in r²SCAN, by up to 2 eV in the widest gaps; those tests had no relaxation in the hybrid."}, "notes": ["Charges from +4 to −2 were calculated, in a supercell of 48 atoms whose images lie 10.7 Å apart. There, at one mean-value k-point, away from Γ, VASP relaxed 41 defect structures with PBEsol, and then, with r²SCAN+rVV10, the best at each charge that the defect held. A relaxation stops, often at its first step in the second functional, once it is predicted to gain under 4 meV more in the first or 8 meV in the second, and that gain is counted. One that runs out of steps may have up to 50 meV left. The size correction (after Kumagai and Oba) uses a static permittivity of 10.2.", "At a charge of 0 or above, the vacancy's holes can bond the anions around it in many ways. So further starting structures brought those anions together, or moved one towards the empty site. The most promising new structures, if any, were also relaxed in r²SCAN+rVV10, and count where it finds them clearly lower. A still lower one isn't ruled out.", "The remaining notes are on the crystal's structure and ground state.", "Without spin–orbit coupling, a narrow gap in r²SCAN+rVV10 of a compound of Sb, Te, Hg or Tl can be too wide as well as too narrow.", "With spin–orbit coupling a gap in r²SCAN+rVV10 is usually too narrow, so it needn't be nearer the real one than the gap without."], "caution": "Some of these results are doubtful; see the notes after them.", "structure": {"cell": {"a": 6.206}, "sites": [["Cd", "4e", 0.2589, 0.2589, 0.2589], ["Te", "1a", 0, 0, 0], ["Se", "3c", 0, 0.5, 0.5]], "relaxed_in": "r²SCAN+rVV10", "starting_structure": "an ordered model of a disordered alloy, made by putting other elements into a structure from the Materials Project or the Crystallography Open Database and relaxing it with the learned potential PET-OMat"}, "values": {"host_band_gap_eV": 1.42, "stable_charges": [2, 0, -2], "further_charges_may_be_stable": true, "transition_levels": [{"charges": "+2/0", "above_valence_band_eV": 0.48, "below_conduction_band_eV": 0.94}, {"charges": "0/-2", "above_valence_band_eV": 0.77, "below_conduction_band_eV": 0.65}]}, "ground_state": {"method": "r²SCAN+rVV10", "program": "our DFT code", "energy_above_hull_meV_per_atom": 11, "magnetic_order": "none"}, "notes_on_the_results": {"notes": ["VASP then relaxed the perfect cell and eight of the defect's structures in HSE06, on the same lattice but without dispersion forces. The perfect cell's atoms moved by up to 0.01 Å, which gained 0.00 eV, and the defect's structures were given the same moves beforehand. The valence-band top is the perfect cell's highest level, moved by r²SCAN's step from its k-point to the true top. The gap of 1.42 eV is HSE06's by our DFT code on r²SCAN's structure, plus the 0.02 eV by which relaxing widened it at the cell's k-point. These values leave out spin–orbit coupling, which narrows the ground state's gap by 0.16 eV.", "With r²SCAN+rVV10, VASP also ran the states that are stable or nearly so in a larger supercell, of 96 atoms whose images lie 15.2 Å apart, but at a charge of +1, a carrier that was held in the first cell didn't stay localised there. So they all keep the first cell's energies, of which that state's is less sure than usual.", "As the Fermi level rises through the gap, the defect's charge goes from +2 to 0, then −2. (+2/0) lies 0.48 eV above the valence-band top and 0.94 eV below the conduction-band bottom. It takes more than one electron at once (negative U), and there the charge +1 lies 0.46 eV higher. (0/−2) lies 0.77 eV above the valence-band top and 0.65 eV below the conduction-band bottom. It takes more than one electron at once, but there the charge −1 lies 0.05 eV higher, so near that a negative U isn't shown.", "Counting from the valence-band top, the study from r²SCAN+rVV10's energies, in HSE06's gap of 1.40 eV on r²SCAN's structure, has (+2/0) at 0.30 eV; (0/−1) unsettled at 0.40 eV; (−1/−2) at 0.79 eV. That study's energy at a charge of −1 isn't plain r²SCAN's, whose self-interaction tends to spread a carrier. The trapped hole's energy is taken from its orbital, as calculated in the same structure without that carrier.", "At a charge of −2, its 3 nearest Se (at first 2.66 Å away) move about 0.2 Å inwards, and its nearest Te (at first 2.78 Å away) moves about 0.45 Å inwards. At a charge of 0, one Te atom nearby moves 1.0 Å towards the site, and then has 1 Se at 2.55 Å and 2 Cd at 2.83 Å. At a charge of +2, one Te atom nearby moves 3.2 Å, into the empty site, and then has 3 Se at 2.73 Å.", "At a charge of +4 it can rearrange, but the best such structure that was found misses being stable by 0.52 eV where it comes nearest: one Te atom nearby moves 2.6 Å, into the empty site, and then has 3 Se at 2.54 Å.", "The defect's own relaxation in HSE06 gained 0.03 eV at +4, 0.02 eV at +3, 0.02 eV at +2, 0.02 eV at +1, 0.02 eV at 0, 0.02 eV at −1 and 0.01 eV at −2. With self-interaction taken out, the study in r²SCAN traps a hole 0.79 eV from the valence-band top, at a charge of −1. Methods can differ by half an eV or more on such a carrier, even on one structure.", "The following capture's numbers are only for information, and aren't settled, since one of its two states isn't counted as stable. At a charge of −1 the defect can capture an electron from the conduction-band bottom, which frees 0.70 eV. The atoms then move, by 3.9 amu^½ Å in mass-weighted distance, and give 0.22 eV to phonons, so the emission peaks at 0.47 eV. Of that relaxation, 0.06 eV is the correction for the cell's size, mostly for the ions' polarisation beyond it. The motion and its forces are only those within the cell. By the forces that set off that motion, the phonons' mean energy is 17 meV, and so the Huang–Rhys factor is 13. That makes the band 0.15 eV wide at half its height in the cold, and 0.26 eV at 300 K. The two states' parabolas cross 0.25 eV up, which is the classical barrier to capture without light. Any error in HSE06's gap passes into these energies. This capture is at the level (−1/−2), 0.72 eV above the valence-band top and 0.70 eV below the conduction-band bottom. That isn't among the levels above, since the state at a charge of −1 misses being stable by 0.05 eV where it comes nearest. In that state, with one unpaired electron and 51% of the atoms' spin on one Te, its 3 nearest Se (at first 2.66 Å away) move about 0.2 Å inwards, and its nearest Te (at first 2.78 Å away) moves about 0.45 Å inwards.", "At a charge of +2 it has in effect become Te on Cd's site beside a vacancy of Te. No barrier to that change was calculated, so a plain vacancy may persist, with other levels. Only the nearest neighbours are listed, so longer bonds may be left out.", "Another form of this crystal is 3 meV per atom lower, so this one may be unstable to a distortion that this supercell can't hold."]}, "run_times": {"this_property": ["Our DFT code, r²SCAN single point, 2 runs (8 atoms): 8 s (54 k-points) and 12 s (256 k-points) on 4 vCPUs (AMD EPYC).", "Our DFT code, r²SCAN single point with band energies, 3 runs (8 atoms, 5×5×5 k-mesh): from 9 s (bands at 2 k-points) to 17 s (bands at 36 k-points) on 4 vCPUs (AMD EPYC), summing to 36 s.", "Our DFT code, HSE06 single point with band energies (8 atoms, 54 k-points, bands at 1 k-point): 26 s on 16 vCPUs (AMD EPYC).", "Our DFT code, r²SCAN DFPT Γ-point phonons, permittivity and Born charges with their ground state (8 atoms, 5×5×5 k-mesh, 7×7×7 k-mesh for the density and further k-points of its own for the field's response): 76 s on 16 vCPUs (AMD EPYC).", "pydefect, finite-size charge corrections, 59 runs: 2 to 5 s each on 4 vCPUs, summing to 2.5 min.", "Its runs, timed or not, include those on the perfect crystal, and the semilocal search for the defect's structures."]}}